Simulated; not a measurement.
{"formula": "Rb3Tl2Br9", "space_group": "P-3m1", "property": "spin–orbit splittings at the band edges", "method": {"name": "r²SCAN with spin–orbit coupling", "program": "dft", "known_error": "In our tests on 11 semiconductors with no atom heavier than tellurium, r²SCAN's split-off energies were typically 5% under the measured ones (in Carrier and Wei, arXiv:cond-mat/0403409), while its gaps are usually too narrow, and its spin splittings have had only one test against measurement (Sakano et al., arXiv:1205.3005)."}, "notes": ["The bands, and so the gap, were made self-consistent with spin–orbit coupling, with no atom moved.", "The crystal has an inversion, which with time reversal keeps every level twofold, so no band's spins are split."], "caution": "The crystal's structure or ground state is in some doubt; see the notes after the results.", "structure": {"cell": {"a": 7.659, "c": 9.383}, "sites": [["Rb", "1a", 0, 0, 0], ["Rb", "2d", "1/3", "2/3", 0.3368], ["Tl", "2d", "1/3", "2/3", 0.8042], ["Br", "3e", 0.5, 0, 0], ["Br", "6i", 0.1602, 0.8398, 0.6658]], "relaxed_in": "r²SCAN+rVV10", "starting_structure": "a calculated one from the Alexandria database"}, "values": {"r²SCAN_gap_without_the_coupling_eV": 0.28, "r²SCAN_gap_with_the_coupling_eV": 0.2, "valence_top_at": "A", "conduction_bottom_at": "Γ", "valence_spin_splitting_meV": 0, "valence_spin_splitting_coefficient_α_eV_Å": 0, "conduction_spin_splitting_meV": 0, "conduction_spin_splitting_coefficient_α_eV_Å": 0}, "ground_state": {"method": "r²SCAN+rVV10", "program": "dft", "energy_above_hull_meV_per_atom": 16, "magnetic_order": "none"}, "notes_on_the_results": {"notes": ["Without the coupling, the valence edge at A has three levels within 9.2 meV. With it, the second pair of levels there lies 4.7 meV lower than the first, and the third 238 meV lower. The closest fit to one threefold level has a split-off energy of 236 meV. That doesn't count as a value, since without the coupling another level lies only 172 meV beyond them, and may be among those pairs.", "Without the coupling, the conduction edge isn't a threefold level that lies clear of the other bands, so it gets no split-off energy.", "The remaining notes are on the crystal's structure and ground state.", "The crystal lies 16 meV per atom above another structure of this formula, one built by analogy with a form of Rb₃Bi₂Br₉, in space group P2_1/c.", "In r²SCAN+rVV10, a gap as narrow as this crystal's is often half the real one, or less."]}, "run_times": {"this_property": ["r²SCAN single point, 2 runs (14 atoms): 7 s (18 k-points) and 15 s (100 k-points) on 4 vCPUs (Intel Xeon).", "r²SCAN single point with band energies (14 atoms, 4×4×4 k-mesh, bands at 38 k-points): 9 s on 16 vCPUs (Intel Xeon).", "r²SCAN single point with band energies (14 atoms, 4×4×4 k-mesh, bands at 6 k-points): 11 s on 4 vCPUs (Intel Xeon).", "r²SCAN+SOC single point with band energies (14 atoms, 36 k-points, with a search for the band edges over many further k-points): 29 s on 16 vCPUs (Intel Xeon).", "Together these used 12 vCPU-minutes."]}}